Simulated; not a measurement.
{"series": "NH₃ splitting across B–O in amorphous films", "what_changes": "the film", "about": "These values are gathered from the members' own records, and the series may have further members that aren't given here. A pair of members is compared in the methods that have both. The methods disagree on it if two put it in opposite orders, each by more than any stated margin, and it's otherwise too close to tell if one is within that margin. Signs are counted likewise. A percentage is null where the mean size is within the margin. Agreement between methods doesn't show that they're right.", "quantities": [{"quantity": "the lowest top over the free gas, in eV", "methods_and_checks": ["Plane-wave PAW DFT in VASP 6.6.1, at Γ, in periodic amorphous cells with no surface, which a learned potential quenched or annealed and DFT relaxed. The learned potential PET-MAD searched the bonds, and r²SCAN+rVV10 repeated a few. The other methods are single points at its structures. A molecule H–Y splits across a bond M–X, to give M–Y and X–H. It reacts, with no second one to help it, and energies have no zero-point term. A top is a path's highest saddle, and its barrier counts from the lowest minimum found before it, inside the film. A lowest value is among the few bonds that DFT repeated, and a typical one is a mean over about three near the potential's median. Energies over the free gas include the strain of making room in a cell of fixed volume, which a surface would spare, and which can outweigh the bonds' own energies in a dense film or for a large molecule. At a metal, Y usually ends among several cations, of which M is only one and needn't be the nearest, so a film's different bonds can give much the same products. In a silicate X may have no second Si, so that the reaction there cuts no bridge between two Si. These reactions missed our thin check against measurements: the lowest energies of reaction were about 1.1 eV (530%) too low, the measured ones lay between our lowest and typical ones, and one of three orders was wrong. In small molecules all four functionals put such tops about 0.2 eV (15%) under CCSD(T)'s, so their agreement doesn't bound the error. A typical value is also unsure by about 0.2 eV (11 to 27%), from the choice of bonds. In films with a metal, a harder search moved values by up to 0.4 eV (about half their size), and a large molecule's typical ones by far more."], "members": [{"member": "borophosphosilicate glass with three B and two P to 14 Si", "r²SCAN+rVV10": 0.05, "r²SCAN": 0.31, "rev-vdW-DF2": 0.1, "PBE0-D3(BJ)": 0.12}, {"member": "borosilicate glass with four B to 15 Si", "r²SCAN+rVV10": 0.29, "r²SCAN": 0.52, "rev-vdW-DF2": 0.34, "PBE0-D3(BJ)": 0.32}], "agreement": {"margin": 0.1, "all methods": {"on_each_member's_sign": {"agree": 1, "disagree": 0, "too_close_to_tell": 1}, "on_each_pair's_order": {"agree": 1, "disagree": 0}}, "r²SCAN against r²SCAN+rVV10": {"on_each_member's_sign": {"agree": 1, "disagree": 0, "too_close_to_tell": 1}, "on_each_pair's_order": {"agree": 1, "disagree": 0}, "mean_difference": 0.245, "mean_absolute_difference_as_percent_of_the_mean_size": 144.1, "mean_absolute_difference_in_changes_between_members_as_percent_of_their_mean_size": 12.5}, "rev-vdW-DF2 against r²SCAN+rVV10": {"on_each_member's_sign": {"agree": 1, "disagree": 0, "too_close_to_tell": 1}, "on_each_pair's_order": {"agree": 1, "disagree": 0}, "mean_difference": 0.05, "mean_absolute_difference_as_percent_of_the_mean_size": 29.4, "mean_absolute_difference_in_changes_between_members_as_percent_of_their_mean_size": 0.0}, "PBE0-D3(BJ) against r²SCAN+rVV10": {"on_each_member's_sign": {"agree": 1, "disagree": 0, "too_close_to_tell": 1}, "on_each_pair's_order": {"agree": 1, "disagree": 0}, "mean_difference": 0.05, "mean_absolute_difference_as_percent_of_the_mean_size": 29.4, "mean_absolute_difference_in_changes_between_members_as_percent_of_their_mean_size": 16.7}}}, {"quantity": "the barrier at the bond with the lowest top, in eV", "methods_and_checks": ["Plane-wave PAW DFT in VASP 6.6.1, at Γ, in periodic amorphous cells with no surface, which a learned potential quenched or annealed and DFT relaxed. The learned potential PET-MAD searched the bonds, and r²SCAN+rVV10 repeated a few. The other methods are single points at its structures. A molecule H–Y splits across a bond M–X, to give M–Y and X–H. It reacts, with no second one to help it, and energies have no zero-point term. A top is a path's highest saddle, and its barrier counts from the lowest minimum found before it, inside the film. A lowest value is among the few bonds that DFT repeated, and a typical one is a mean over about three near the potential's median. Energies over the free gas include the strain of making room in a cell of fixed volume, which a surface would spare, and which can outweigh the bonds' own energies in a dense film or for a large molecule. At a metal, Y usually ends among several cations, of which M is only one and needn't be the nearest, so a film's different bonds can give much the same products. In a silicate X may have no second Si, so that the reaction there cuts no bridge between two Si. These reactions missed our thin check against measurements: the lowest energies of reaction were about 1.1 eV (530%) too low, the measured ones lay between our lowest and typical ones, and one of three orders was wrong. In small molecules all four functionals put such tops about 0.2 eV (15%) under CCSD(T)'s, so their agreement doesn't bound the error. A typical value is also unsure by about 0.2 eV (11 to 27%), from the choice of bonds. In films with a metal, a harder search moved values by up to 0.4 eV (about half their size), and a large molecule's typical ones by far more."], "members": [{"member": "borophosphosilicate glass with three B and two P to 14 Si", "r²SCAN+rVV10": 1.01, "r²SCAN": 1.0, "rev-vdW-DF2": 1.03, "PBE0-D3(BJ)": 1.01}, {"member": "borosilicate glass with four B to 15 Si", "r²SCAN+rVV10": 1.35, "r²SCAN": 1.35, "rev-vdW-DF2": 1.32, "PBE0-D3(BJ)": 1.4}], "agreement": {"margin": 0.1, "all methods": {"on_each_member's_sign": {"agree": 2, "disagree": 0}, "on_each_pair's_order": {"agree": 1, "disagree": 0}}, "r²SCAN against r²SCAN+rVV10": {"on_each_member's_sign": {"agree": 2, "disagree": 0}, "on_each_pair's_order": {"agree": 1, "disagree": 0}, "mean_difference": -0.005, "mean_absolute_difference_as_percent_of_the_mean_size": 0.4, "mean_absolute_difference_in_changes_between_members_as_percent_of_their_mean_size": 2.9}, "rev-vdW-DF2 against r²SCAN+rVV10": {"on_each_member's_sign": {"agree": 2, "disagree": 0}, "on_each_pair's_order": {"agree": 1, "disagree": 0}, "mean_difference": -0.005, "mean_absolute_difference_as_percent_of_the_mean_size": 2.1, "mean_absolute_difference_in_changes_between_members_as_percent_of_their_mean_size": 14.7}, "PBE0-D3(BJ) against r²SCAN+rVV10": {"on_each_member's_sign": {"agree": 2, "disagree": 0}, "on_each_pair's_order": {"agree": 1, "disagree": 0}, "mean_difference": 0.025, "mean_absolute_difference_as_percent_of_the_mean_size": 2.1, "mean_absolute_difference_in_changes_between_members_as_percent_of_their_mean_size": 14.7}}}, {"quantity": "the lowest energy of reaction, in eV", "methods_and_checks": ["Plane-wave PAW DFT in VASP 6.6.1, at Γ, in periodic amorphous cells with no surface, which a learned potential quenched or annealed and DFT relaxed. The learned potential PET-MAD searched the bonds, and r²SCAN+rVV10 repeated a few. The other methods are single points at its structures. A molecule H–Y splits across a bond M–X, to give M–Y and X–H. It reacts, with no second one to help it, and energies have no zero-point term. A top is a path's highest saddle, and its barrier counts from the lowest minimum found before it, inside the film. A lowest value is among the few bonds that DFT repeated, and a typical one is a mean over about three near the potential's median. Energies over the free gas include the strain of making room in a cell of fixed volume, which a surface would spare, and which can outweigh the bonds' own energies in a dense film or for a large molecule. At a metal, Y usually ends among several cations, of which M is only one and needn't be the nearest, so a film's different bonds can give much the same products. In a silicate X may have no second Si, so that the reaction there cuts no bridge between two Si. These reactions missed our thin check against measurements: the lowest energies of reaction were about 1.1 eV (530%) too low, the measured ones lay between our lowest and typical ones, and one of three orders was wrong. In small molecules all four functionals put such tops about 0.2 eV (15%) under CCSD(T)'s, so their agreement doesn't bound the error. A typical value is also unsure by about 0.2 eV (11 to 27%), from the choice of bonds. In films with a metal, a harder search moved values by up to 0.4 eV (about half their size), and a large molecule's typical ones by far more."], "members": [{"member": "borophosphosilicate glass with three B and two P to 14 Si", "r²SCAN+rVV10": -0.76, "r²SCAN": -0.52, "rev-vdW-DF2": -0.68, "PBE0-D3(BJ)": -0.75}, {"member": "borosilicate glass with four B to 15 Si", "r²SCAN+rVV10": -0.67, "r²SCAN": -0.47, "rev-vdW-DF2": -0.65, "PBE0-D3(BJ)": -0.66}], "agreement": {"margin": 0.1, "all methods": {"on_each_member's_sign": {"agree": 2, "disagree": 0}, "on_each_pair's_order": {"agree": 0, "disagree": 0, "too_close_to_tell": 1}}, "r²SCAN against r²SCAN+rVV10": {"on_each_member's_sign": {"agree": 2, "disagree": 0}, "on_each_pair's_order": {"agree": 0, "disagree": 0, "too_close_to_tell": 1}, "mean_difference": 0.22, "mean_absolute_difference_as_percent_of_the_mean_size": 30.8, "mean_absolute_difference_in_changes_between_members_as_percent_of_their_mean_size": null}, "rev-vdW-DF2 against r²SCAN+rVV10": {"on_each_member's_sign": {"agree": 2, "disagree": 0}, "on_each_pair's_order": {"agree": 0, "disagree": 0, "too_close_to_tell": 1}, "mean_difference": 0.05, "mean_absolute_difference_as_percent_of_the_mean_size": 7.0, "mean_absolute_difference_in_changes_between_members_as_percent_of_their_mean_size": null}, "PBE0-D3(BJ) against r²SCAN+rVV10": {"on_each_member's_sign": {"agree": 2, "disagree": 0}, "on_each_pair's_order": {"agree": 0, "disagree": 0, "too_close_to_tell": 1}, "mean_difference": 0.01, "mean_absolute_difference_as_percent_of_the_mean_size": 1.4, "mean_absolute_difference_in_changes_between_members_as_percent_of_their_mean_size": null}}}, {"quantity": "a typical top over the free gas, in eV", "methods_and_checks": ["Plane-wave PAW DFT in VASP 6.6.1, at Γ, in periodic amorphous cells with no surface, which a learned potential quenched or annealed and DFT relaxed. The learned potential PET-MAD searched the bonds, and r²SCAN+rVV10 repeated a few. The other methods are single points at its structures. A molecule H–Y splits across a bond M–X, to give M–Y and X–H. It reacts, with no second one to help it, and energies have no zero-point term. A top is a path's highest saddle, and its barrier counts from the lowest minimum found before it, inside the film. A lowest value is among the few bonds that DFT repeated, and a typical one is a mean over about three near the potential's median. Energies over the free gas include the strain of making room in a cell of fixed volume, which a surface would spare, and which can outweigh the bonds' own energies in a dense film or for a large molecule. At a metal, Y usually ends among several cations, of which M is only one and needn't be the nearest, so a film's different bonds can give much the same products. In a silicate X may have no second Si, so that the reaction there cuts no bridge between two Si. These reactions missed our thin check against measurements: the lowest energies of reaction were about 1.1 eV (530%) too low, the measured ones lay between our lowest and typical ones, and one of three orders was wrong. In small molecules all four functionals put such tops about 0.2 eV (15%) under CCSD(T)'s, so their agreement doesn't bound the error. A typical value is also unsure by about 0.2 eV (11 to 27%), from the choice of bonds. In films with a metal, a harder search moved values by up to 0.4 eV (about half their size), and a large molecule's typical ones by far more."], "members": [{"member": "borophosphosilicate glass with three B and two P to 14 Si", "note": "It's over 3 bonds.", "r²SCAN+rVV10": 0.95, "r²SCAN": 1.2, "rev-vdW-DF2": 0.96, "PBE0-D3(BJ)": 0.98}, {"member": "borosilicate glass with four B to 15 Si", "note": "It's over 3 bonds.", "r²SCAN+rVV10": 0.77, "r²SCAN": 1.0, "rev-vdW-DF2": 0.76, "PBE0-D3(BJ)": 0.79}], "agreement": {"margin": 0.1, "all methods": {"on_each_member's_sign": {"agree": 2, "disagree": 0}, "on_each_pair's_order": {"agree": 1, "disagree": 0}}, "r²SCAN against r²SCAN+rVV10": {"on_each_member's_sign": {"agree": 2, "disagree": 0}, "on_each_pair's_order": {"agree": 1, "disagree": 0}, "mean_difference": 0.24, "mean_absolute_difference_as_percent_of_the_mean_size": 27.9, "mean_absolute_difference_in_changes_between_members_as_percent_of_their_mean_size": 11.1}, "rev-vdW-DF2 against r²SCAN+rVV10": {"on_each_member's_sign": {"agree": 2, "disagree": 0}, "on_each_pair's_order": {"agree": 1, "disagree": 0}, "mean_difference": 0.0, "mean_absolute_difference_as_percent_of_the_mean_size": 1.2, "mean_absolute_difference_in_changes_between_members_as_percent_of_their_mean_size": 11.1}, "PBE0-D3(BJ) against r²SCAN+rVV10": {"on_each_member's_sign": {"agree": 2, "disagree": 0}, "on_each_pair's_order": {"agree": 1, "disagree": 0}, "mean_difference": 0.025, "mean_absolute_difference_as_percent_of_the_mean_size": 2.9, "mean_absolute_difference_in_changes_between_members_as_percent_of_their_mean_size": 5.6}}}, {"quantity": "a typical barrier, in eV", "methods_and_checks": ["Plane-wave PAW DFT in VASP 6.6.1, at Γ, in periodic amorphous cells with no surface, which a learned potential quenched or annealed and DFT relaxed. The learned potential PET-MAD searched the bonds, and r²SCAN+rVV10 repeated a few. The other methods are single points at its structures. A molecule H–Y splits across a bond M–X, to give M–Y and X–H. It reacts, with no second one to help it, and energies have no zero-point term. A top is a path's highest saddle, and its barrier counts from the lowest minimum found before it, inside the film. A lowest value is among the few bonds that DFT repeated, and a typical one is a mean over about three near the potential's median. Energies over the free gas include the strain of making room in a cell of fixed volume, which a surface would spare, and which can outweigh the bonds' own energies in a dense film or for a large molecule. At a metal, Y usually ends among several cations, of which M is only one and needn't be the nearest, so a film's different bonds can give much the same products. In a silicate X may have no second Si, so that the reaction there cuts no bridge between two Si. These reactions missed our thin check against measurements: the lowest energies of reaction were about 1.1 eV (530%) too low, the measured ones lay between our lowest and typical ones, and one of three orders was wrong. In small molecules all four functionals put such tops about 0.2 eV (15%) under CCSD(T)'s, so their agreement doesn't bound the error. A typical value is also unsure by about 0.2 eV (11 to 27%), from the choice of bonds. In films with a metal, a harder search moved values by up to 0.4 eV (about half their size), and a large molecule's typical ones by far more."], "members": [{"member": "borophosphosilicate glass with three B and two P to 14 Si", "note": "It's over 3 bonds.", "r²SCAN+rVV10": 1.75, "r²SCAN": 1.74, "rev-vdW-DF2": 1.71, "PBE0-D3(BJ)": 1.76}, {"member": "borosilicate glass with four B to 15 Si", "note": "It's over 3 bonds.", "r²SCAN+rVV10": 1.69, "r²SCAN": 1.69, "rev-vdW-DF2": 1.66, "PBE0-D3(BJ)": 1.72}], "agreement": {"margin": 0.1, "all methods": {"on_each_member's_sign": {"agree": 2, "disagree": 0}, "on_each_pair's_order": {"agree": 0, "disagree": 0, "too_close_to_tell": 1}}, "r²SCAN against r²SCAN+rVV10": {"on_each_member's_sign": {"agree": 2, "disagree": 0}, "on_each_pair's_order": {"agree": 0, "disagree": 0, "too_close_to_tell": 1}, "mean_difference": -0.005, "mean_absolute_difference_as_percent_of_the_mean_size": 0.3, "mean_absolute_difference_in_changes_between_members_as_percent_of_their_mean_size": null}, "rev-vdW-DF2 against r²SCAN+rVV10": {"on_each_member's_sign": {"agree": 2, "disagree": 0}, "on_each_pair's_order": {"agree": 0, "disagree": 0, "too_close_to_tell": 1}, "mean_difference": -0.035, "mean_absolute_difference_as_percent_of_the_mean_size": 2.0, "mean_absolute_difference_in_changes_between_members_as_percent_of_their_mean_size": null}, "PBE0-D3(BJ) against r²SCAN+rVV10": {"on_each_member's_sign": {"agree": 2, "disagree": 0}, "on_each_pair's_order": {"agree": 0, "disagree": 0, "too_close_to_tell": 1}, "mean_difference": 0.02, "mean_absolute_difference_as_percent_of_the_mean_size": 1.2, "mean_absolute_difference_in_changes_between_members_as_percent_of_their_mean_size": null}}}, {"quantity": "a typical energy of reaction, in eV", "methods_and_checks": ["Plane-wave PAW DFT in VASP 6.6.1, at Γ, in periodic amorphous cells with no surface, which a learned potential quenched or annealed and DFT relaxed. The learned potential PET-MAD searched the bonds, and r²SCAN+rVV10 repeated a few. The other methods are single points at its structures. A molecule H–Y splits across a bond M–X, to give M–Y and X–H. It reacts, with no second one to help it, and energies have no zero-point term. A top is a path's highest saddle, and its barrier counts from the lowest minimum found before it, inside the film. A lowest value is among the few bonds that DFT repeated, and a typical one is a mean over about three near the potential's median. Energies over the free gas include the strain of making room in a cell of fixed volume, which a surface would spare, and which can outweigh the bonds' own energies in a dense film or for a large molecule. At a metal, Y usually ends among several cations, of which M is only one and needn't be the nearest, so a film's different bonds can give much the same products. In a silicate X may have no second Si, so that the reaction there cuts no bridge between two Si. These reactions missed our thin check against measurements: the lowest energies of reaction were about 1.1 eV (530%) too low, the measured ones lay between our lowest and typical ones, and one of three orders was wrong. In small molecules all four functionals put such tops about 0.2 eV (15%) under CCSD(T)'s, so their agreement doesn't bound the error. A typical value is also unsure by about 0.2 eV (11 to 27%), from the choice of bonds. In films with a metal, a harder search moved values by up to 0.4 eV (about half their size), and a large molecule's typical ones by far more."], "members": [{"member": "borophosphosilicate glass with three B and two P to 14 Si", "note": "It's over 3 bonds.", "r²SCAN+rVV10": 0.1, "r²SCAN": 0.35, "rev-vdW-DF2": 0.2, "PBE0-D3(BJ)": 0.14}, {"member": "borosilicate glass with four B to 15 Si", "note": "It's over 3 bonds.", "r²SCAN+rVV10": 0.19, "r²SCAN": 0.42, "rev-vdW-DF2": 0.23, "PBE0-D3(BJ)": 0.24}], "agreement": {"margin": 0.1, "all methods": {"on_each_member's_sign": {"agree": 1, "disagree": 0, "too_close_to_tell": 1}, "on_each_pair's_order": {"agree": 0, "disagree": 0, "too_close_to_tell": 1}}, "r²SCAN against r²SCAN+rVV10": {"on_each_member's_sign": {"agree": 1, "disagree": 0, "too_close_to_tell": 1}, "on_each_pair's_order": {"agree": 0, "disagree": 0, "too_close_to_tell": 1}, "mean_difference": 0.24, "mean_absolute_difference_as_percent_of_the_mean_size": 165.5, "mean_absolute_difference_in_changes_between_members_as_percent_of_their_mean_size": null}, "rev-vdW-DF2 against r²SCAN+rVV10": {"on_each_member's_sign": {"agree": 1, "disagree": 0, "too_close_to_tell": 1}, "on_each_pair's_order": {"agree": 0, "disagree": 0, "too_close_to_tell": 1}, "mean_difference": 0.07, "mean_absolute_difference_as_percent_of_the_mean_size": 48.3, "mean_absolute_difference_in_changes_between_members_as_percent_of_their_mean_size": null}, "PBE0-D3(BJ) against r²SCAN+rVV10": {"on_each_member's_sign": {"agree": 1, "disagree": 0, "too_close_to_tell": 1}, "on_each_pair's_order": {"agree": 0, "disagree": 0, "too_close_to_tell": 1}, "mean_difference": 0.045, "mean_absolute_difference_as_percent_of_the_mean_size": 31.0, "mean_absolute_difference_in_changes_between_members_as_percent_of_their_mean_size": null}}}]}